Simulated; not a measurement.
{"formula": "Au5Al2Bi", "space_group": "Immm", "property": "optical response and colour of a metal", "method": {"name": "r²SCAN", "program": "dft", "known_error": "In our tests on 21 metals, its reflectance near 633 nm missed the measured one by 4 percentage points in the median, but by 19 to 28 in copper, TiN and AuAl₂, and in an earlier test by 38 in VN."}, "notes": ["The spectrum is that of independent particles, without local fields or spin–orbit coupling. The free electrons' damping isn't calculated, but taken as 0.1 eV. The transitions between bands are smeared by 0.1 eV, and their lifetimes, which would smooth peaks and dips, are left out.", "A reflectance is a flat surface's at normal incidence, and the colour is that of its mirror reflection in daylight. They and ε are means over polarisations. The film is free-standing and has that mean ε, and the sunlight is AM1.5G. The sphere is far smaller than the wavelength, and a value for a range is a mean over photon energy.", "r²SCAN puts the filled d bands of Au too high, so any transitions from them begin too low, in a true metal by some tenths of an eV.", "The lowest plasmon is taken as the first energy at which ε₁ rises through zero with an ε₂ under 2, or under 5 if that zero is sharp. The strongest peak of energy loss can lie far higher. Over 8 eV ε₁ often grazes zero, so the plasmon can be many eV wide, and another zero could have counted. Its energy hasn't been tested against measurement."], "values": {"unscreened_plasma_energy_of_free_electrons_eV": 6.34, "least_unscreened_plasma_energy_over_polarisations_eV": 4.62, "polarisation_of_plasmon_and_onset": "along b", "lowest_plasmon_eV": 11.23, "interband_onset_eV": null, "reflectance_percent": {"450 nm": 66, "550 nm": 70, "633 nm": 71, "650 nm": 71}, "permittivity_at_633_nm": {"ε1": -15, "ε2": 22}, "interband_ε2": {"0.5 eV": 76, "0.75 eV": 54, "1 eV": 42, "1.25 eV": 37, "1.5 eV": 32, "2 eV": 21, "3 eV": 10, "5 eV": 4.6}, "plasmonic_quality_−ε1/ε2_at_633_nm": 0.68, "colour_CIELAB": {"L*": 87, "a*": 0, "b*": 3, "C*": 3}, "sunlight_absorbed_by_an_opaque_piece_percent": 27, "daylight_through_a_10_nm_film_percent": 20, "width_of_hyperbolic_range_eV": 0.0, "absorption_of_a_small_sphere_in_water_um2_per_um3": {"400 to 700 nm": 14, "700 to 1350 nm": 3.2}, "mean_interband_ε2_from_800_to_2500_nm": 45}, "structure": {"cell": {"a": 4.05, "b": 5.792, "c": 13.434}, "sites": [["Au", "2a", 0, 0, 0], ["Au", "8l", 0, 0.2532, 0.3613], ["Al", "4i", 0, 0, 0.2058], ["Bi", "2d", 0.5, 0, 0.5]], "relaxed_in": "r²SCAN", "starting_structure": "a calculated one from the Alexandria database"}, "ground_state": {"method": "r²SCAN", "program": "dft", "energy_above_hull_meV_per_atom": 66, "magnetic_order": "none"}, "notes_on_the_results": {"notes": ["The free electrons' plasma energy is 6.34 eV (6.8 along a, 7.3 along b and 4.6 along c). The plasmon is given for light polarised along b, where the crystal conducts best. With the transitions between bands, the lowest plasmon lies at 11.23 eV, where that polarisation's ε₁ rises through zero and ε₂, with the free electrons' part, is 1.6.", "For light polarised along b, the ε₂ of the transitions between bands is already over 1 at 0.3 eV, the lowest energy that is looked at, so no onset is given. A clear window, in which it stays under 1 just above the plasmon, is looked for only where the plasmon lies under 5 eV.", "At 633 nm, by axis, ε is −10 + 24i along a, −22 + 18i along b and −14 + 25i along c. Depending on the polarisation, it reflects 66% along a, 78% along b and 69% along c, a contrast of 12 points.", "The absorption of a small sphere of it in water has no strong, clear peak between 0.5 and 5 eV, but rises to 111 μm² per μm³ by 5 eV. The sphere's plasmon needs ε₁ near −3.5 and a small ε₂.", "The remaining notes are on the crystal's structure and ground state.", "The crystal's relaxation began in space group C2/m with 8 atoms in the primitive cell, and ended within 0.03 Å of the higher symmetry of space group Immm."]}, "run_times": {"this_property": ["r²SCAN single point with independent-particle optics (8 atoms, 384 k-points, 106 bands, k·p interpolation between the k-points): 2.1 min on 4 vCPUs (Intel Xeon)."]}}